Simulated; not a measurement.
{"formula": "BaScSe3", "space_group": "C2/m", "property": "band gap", "method": {"name": "HSE06, without phonons or spin–orbit coupling, but for the values that name the coupling", "program": "dft", "known_error": "In our tests on 150 semiconductors to which it gave 1 to 4 eV, HSE06 missed the measured gap by 0.3 eV on average, and was up to about 1 eV too narrow in ionic ones."}, "notes": ["HSE06's band edges were sought on its k-mesh, at points where the ground state's bands lie at or near their edges, and where its own levels pointed to a narrower gap. So a place that symmetry doesn't fix is usually taken from those bands, and is only rough.", "Coordinates of k are in the reciprocal axes of the conventional cell."], "structure": {"cell": {"a": 13.872, "b": 5.635, "c": 7.784, "beta": 106.68}, "sites": [["Ba", "4i", 0.1118, 0, 0.349], ["Sc", "4i", 0.3442, 0, 0.0993], ["Se", "4i", 0.1518, 0, 0.9272], ["Se", "4i", 0.3489, 0, 0.4263], ["Se", "4i", 0.453, 0, 0.842]], "relaxed_in": "r²SCAN+rVV10", "starting_structure": "a calculated one from the Alexandria database"}, "values": {"band_gap_eV": 2.27, "gap_type": "indirect", "valence_top_at": "zone-boundary point k = (0.5, 0.5, 0)", "conduction_bottom_at": "zone-boundary point k = (1, 0, −0.5)", "least_direct_gap_eV": 2.63, "least_direct_gap_at": "near k = (0.67, 0.11, −0.5)", "band_gap_with_spin_orbit_eV": 2.26}, "ground_state": {"method": "r²SCAN+rVV10", "program": "dft", "energy_above_hull_meV_per_atom": 120, "band_gap_eV": 1.74, "magnetic_order": "none"}, "notes_on_the_results": {"notes": ["The gap with spin–orbit coupling is HSE06's, less the 0.01 eV that the coupling takes from the gap in r²SCAN on this structure."]}, "run_times": {"this_property": ["HSE06 single point with band energies (10 atoms, 36 k-points, bands at 8 k-points): 27 s on 16 vCPUs (AMD EPYC).", "r²SCAN single point, 2 runs (10 atoms): 4 s (36 k-points) and 17 s (135 k-points) on 4 vCPUs (AMD EPYC).", "r²SCAN single point with band energies, 2 runs (10 atoms, 36 k-points): 11 s (bands at 75 k-points) and 14 s (bands at 93 k-points) on 16 vCPUs (AMD EPYC).", "r²SCAN single point with band energies (10 atoms, 36 k-points, bands at 30 k-points): 14 s on 4 vCPUs (AMD EPYC).", "r²SCAN+SOC single point with band energies (10 atoms, 36 k-points, with a search for the band edges over many further k-points): 12 s on 16 vCPUs (AMD EPYC).", "Together these used 19 vCPU-minutes.", "Of these, the runs added for a study of the band edges with spin–orbit coupling (methods run: r²SCAN, r²SCAN+SOC) used 12 vCPU-minutes.", "A calculation may also rest on runs that weren't added for it."]}}